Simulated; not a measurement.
{"material": "amorphous Ga₂O₃ on monolayer MoSe₂", "family": "amorphous insulators on monolayer channels", "design": {"channel": "MoSe2", "host": "Ga", "guest": null, "share": 0.3, "nitrogen": 0}, "what": "one periodic stack of amorphous Ga₂O₃ and monolayer MoSe₂, with two interfaces", "formula": "Ga58Mo12H8O91Se24", "method": "A stack is periodic, with one perfect trigonal prismatic sheet of 12 formula units between the two faces of a film of the insulator. The film was melted and quenched alone by the learned potential PET-MAD, with every mass set to 25 u, and four hydrogens on each face, which extra anions balance (two H₂O in an oxide). Restraints kept it within 21 Å, the anions apart, and each hydrogen on an anion near its face. That potential, with D3's dispersion, laid the sheet on the film and set the stack's height. Then r²SCAN+rVV10 relaxed its atoms for up to about eight steps at Γ, and r²SCAN at one other k-point lined up the sheet and the film's middle by the potentials at their atoms. The insulator's edges are medians over 6 cells of the glass alone, which PET-MAD quenched and r²SCAN relaxed. They are from PBE0 with 1/ε∞ of exact exchange, in one snapshot of PET-MAD's zero-point and 300 K vibrations. The sheet is cut from the 2H crystal, as r²SCAN+rVV10 relaxes that. Its edges are the free sheet's in HSE06, each moved as spin–orbit coupling moves r²SCAN's. The code is our DFT code, but for the crystal, the spin–orbit shifts and the glass's ε∞, which are VASP's.", "check_against_measurements": {"summary": "This method failed its check, against 20 barriers for holes by photoemission on MoS₂ and WS₂ of one or more layers. A change of insulator was 1.31 eV off (root mean square), where 0.5 was allowed and predicting no change gives 1.28. The values were 1.0 eV off, and the worst, one each of TiO₂ and ZnO, 2.5 eV. Three changes of channel on silica were 0.95 eV off, against 0.57. Six conduction edges by internal photoemission were from 0.4 eV too low to 1.4 eV too high. These figures are from before hydrogen was tethered to the anions in the melt. The channel's gap, which the barrier for electrons subtracts, is unchecked, as are the density, the permittivity and the bonds.", "properties": {}}, "caveats": ["The barriers rest on the dipoles of the film's faces, which the potential and the assumed amount of hydrogen set, and the standard errors leave that out. The potential feels no long-range field, and nothing keeps a film unpolarised. So a stack's barriers are for the film's middle, between faces whose own can differ by 2 eV. An insulator that is grown on a sheet may meet it quite differently, and its screening of the sheet's gap isn't included.", "A stack has a gap if r²SCAN gives it over 0.3 eV at its one k-point. The others are averaged in, and the mean is unsound if they are the majority.", "By our own rule, a cell is partly crystallised if its cations' strongest Bragg peak is over half a perfect crystal's. Glassy ones have 0.15 to 0.4 of it, and some lie between.", "The hybrid's gaps of these glasses can miss those of real films by about 2 eV either way. Silica's is 9.9 eV against a measured 8.9 (Afanas'ev and Stesmans, 2000).", "The quick quench leaves defects in some films, such as molecules of water, or silicon with under four anions."], "this_stack": {"electron_barrier_ev": -0.609, "hole_barrier_ev": 3.496, "r2scan_gap_at_one_k_point_ev": 1.159}, "mean_of_all_stacks": {"electron_barrier_ev": -0.38, "hole_barrier_ev": 3.267, "percent_with_a_gap": 100.0}, "partly_crystallised": false, "strongest_bragg_peak_of_the_cations": 0.284, "closest_pair_across_without_hydrogen": {"atoms": "Se–O", "angstrom": 2.99}, "hydrogens_on_no_anion": 0, "oxygens_with_two_or_more_hydrogens": 0, "quench_ps": 15.9, "structure_from_learned_potential": {"lattice_angstrom": [[11.46, 0.0, 0.0], [-5.73, 9.924, 0.0], [0.0, 0.0, 25.983]], "sites_fractional": [["Mo", 0.1724, 0.7091, 0.0581], ["Se", 0.8387, 0.3753, 0.9943], ["Se", 0.8394, 0.3781, 0.1209], ["Mo", 0.3388, 0.0417, 0.0587], ["Se", 0.0063, 0.7098, 0.994], ["Se", 0.006, 0.7085, 0.1217], ["Mo", 0.1722, 0.2093, 0.0589], ["Se", 0.8389, 0.8754, 0.9948], ["Se", 0.8392, 0.8777, 0.1213], ["Mo", 0.3391, 0.5444, 0.0596], ["Se", 0.0069, 0.2097, 0.9944], ["Se", 0.0049, 0.2096, 0.1224], ["Mo", 0.5055, 0.8753, 0.0582], ["Se", 0.1733, 0.5424, 0.9948], ["Se", 0.1709, 0.543, 0.1225], ["Mo", 0.5053, 0.376, 0.059], ["Se", 0.1723, 0.0424, 0.9952], ["Se", 0.1725, 0.042, 0.1221], ["Mo", 0.6716, 0.7086, 0.0585], ["Se", 0.339, 0.3786, 0.9968], ["Se", 0.3388, 0.3765, 0.1225], ["Mo", 0.8393, 0.0436, 0.0581], ["Se", 0.5051, 0.708, 0.9947], ["Se", 0.5068, 0.7107, 0.1228], ["Mo", 0.6726, 0.2091, 0.0585], ["Se", 0.3393, 0.8761, 0.9944], ["Se", 0.3384, 0.8746, 0.1219], ["Mo", 0.8392, 0.5435, 0.0575], ["Se", 0.5052, 0.2091, 0.9952], ["Se", 0.5059, 0.2086, 0.1225], ["Mo", 0.0062, 0.8754, 0.0585], ["Se", 0.6703, 0.5417, 0.9947], ["Se", 0.6728, 0.5423, 0.1219], ["Mo", 0.006, 0.3763, 0.0583], ["Se", 0.6728, 0.0429, 0.9945], ["Se", 0.6716, 0.0416, 0.1216], ["O", 0.239, 0.4281, 0.5693], ["Ga", 0.2253, 0.0583, 0.3683], ["Ga", 0.5723, 0.5627, 0.4928], ["O", 0.4505, 0.6185, 0.3741], ["O", 0.6346, 0.8934, 0.3904], ["Ga", 0.18, 0.8332, 0.539], ["O", 0.804, 0.467, 0.4934], ["O", 0.5232, 0.4521, 0.5528], ["O", 0.1501, 0.8756, 0.3822], ["O", 0.9166, 0.9498, 0.751], ["O", 0.5362, 0.2212, 0.51], ["O", 0.2755, 0.6274, 0.6838], ["Ga", 0.1766, 0.6408, 0.6259], ["Ga", 0.8468, 0.1744, 0.3231], ["Ga", 0.6687, 0.5243, 0.723], ["Ga", 0.625, 0.2417, 0.351], ["O", 0.2962, 0.2032, 0.2331], ["O", 0.8177, 0.5313, 0.8921], ["Ga", 0.8752, 0.3848, 0.7464], ["Ga", 0.3845, 0.169, 0.8646], ["O", 0.5958, 0.7405, 0.8429], ["O", 0.2064, 0.1258, 0.6371], ["Ga", 0.4599, 0.8559, 0.3994], ["O", 0.0246, 0.464, 0.6137], ["O", 0.5508, 0.6179, 0.7357], ["Ga", 0.7744, 0.4991, 0.4253], ["O", 0.9193, 0.6294, 0.391], ["Ga", 0.7064, 0.4304, 0.8415], ["Ga", 0.1863, 0.7604, 0.3474], ["O", 0.9326, 0.8946, 0.6414], ["O", 0.1073, 0.5817, 0.346], ["O", 0.3971, 0.4356, 0.8348], ["O", 0.1055, 0.1186, 0.352], ["O", 0.5966, 0.0151, 0.873], ["O", 0.5295, 0.4676, 0.2535], ["O", 0.8753, 0.1496, 0.3927], ["O", 0.8946, 0.2434, 0.7209], ["Ga", 0.5152, 0.1903, 0.719], ["O", 0.6785, 0.5377, 0.7965], ["O", 0.8771, 0.602, 0.6014], ["Ga", 0.955, 0.8057, 0.3918], ["Ga", 0.556, 0.8719, 0.6299], ["O", 0.335, 0.0518, 0.7089], ["O", 0.7714, 0.3286, 0.8047], ["O", 0.4704, 0.6426, 0.5225], ["Ga", 0.9637, 0.7475, 0.648], ["Ga", 0.7198, 0.2948, 0.5175], ["Ga", 0.0877, 0.3343, 0.734], ["O", 0.1655, 0.3845, 0.3784], ["Ga", 0.707, 0.5853, 0.2698], ["O", 0.7831, 0.1882, 0.4932], ["Ga", 0.5398, 0.5865, 0.8077], ["O", 0.1921, 0.4826, 0.4779], ["Ga", 0.9916, 0.7824, 0.2668], ["O", 0.6427, 0.1588, 0.6849], ["Ga", 0.7315, 0.0816, 0.718], ["Ga", 0.2734, 0.2942, 0.7972], ["O", 0.6387, 0.6693, 0.3123], ["O", 0.3446, 0.0946, 0.3156], ["O", 0.0321, 0.7252, 0.5032], ["O", 0.4402, 0.9408, 0.6324], ["O", 0.535, 0.0119, 0.4405], ["O", 0.3002, 0.2302, 0.9054], ["O", 0.3375, 0.7145, 0.4397], ["Ga", 0.446, 0.5282, 0.3087], ["O", 0.5713, 0.2615, 0.8644], ["O", 0.2902, 0.5024, 0.2785], ["Ga", 0.6618, 0.9157, 0.8447], ["O", 0.8804, 0.0754, 0.2795], ["O", 0.1645, 0.8053, 0.2773], ["Ga", 0.5889, 0.1227, 0.6153], ["O", 0.3295, 0.9862, 0.8583], ["O", 0.2509, 0.7149, 0.5611], ["Ga", 0.0449, 0.0399, 0.5994], ["O", 0.7834, 0.3797, 0.3779], ["O", 0.7364, 0.2965, 0.5894], ["O", 0.5963, 0.2844, 0.2847], ["O", 0.7544, 0.6922, 0.5163], ["O", 0.5296, 0.3519, 0.7134], ["O", 0.6122, 0.4928, 0.4338], ["Ga", 0.8706, 0.6277, 0.5316], ["O", 0.8319, 0.7226, 0.2236], ["O", 0.0134, 0.9628, 0.5359], ["O", 0.4147, 0.3627, 0.3422], ["Ga", 0.8612, 0.8644, 0.4839], ["O", 0.5004, 0.6932, 0.6287], ["O", 0.6927, 0.9239, 0.6834], ["O", 0.0649, 0.485, 0.7531], ["Ga", 0.3172, 0.9844, 0.7796], ["O", 0.9707, 0.1597, 0.5804], ["O", 0.8703, 0.5848, 0.2842], ["O", 0.2681, 0.2133, 0.5326], ["Ga", 0.9887, 0.017, 0.2987], ["Ga", 0.3445, 0.9519, 0.2817], ["O", 0.9317, 0.8433, 0.3233], ["O", 0.7718, 0.2213, 0.2137], ["Ga", 0.8123, 0.8556, 0.6981], ["O", 0.8545, 0.9958, 0.8623], ["Ga", 0.4431, 0.3397, 0.4105], ["O", 0.279, 0.3775, 0.7344], ["Ga", 0.3093, 0.6465, 0.5077], ["Ga", 0.1554, 0.0626, 0.486], ["O", 0.0833, 0.6892, 0.6741], ["O", 0.4664, 0.0071, 0.232], ["Ga", 0.435, 0.0948, 0.4588], ["O", 0.0795, 0.2326, 0.7941], ["Ga", 0.8121, 0.0863, 0.5427], ["Ga", 0.1419, 0.4497, 0.3156], ["O", 0.1539, 0.8766, 0.6058], ["O", 0.4517, 0.1689, 0.6107], ["O", 0.0124, 0.9437, 0.4404], ["Ga", 0.1703, 0.6666, 0.7326], ["Ga", 0.0755, 0.3358, 0.604], ["O", 0.8017, 0.6863, 0.6937], ["O", 0.3776, 0.4273, 0.4549], ["O", 0.0601, 0.9711, 0.242], ["O", 0.6661, 0.0216, 0.5867], ["O", 0.9535, 0.3583, 0.3044], ["O", 0.2804, 0.9846, 0.5], ["O", 0.5284, 0.2323, 0.4064], ["O", 0.5116, 0.0899, 0.7762], ["O", 0.2971, 0.1483, 0.43], ["O", 0.406, 0.4469, 0.6466], ["Ga", 0.4368, 0.2637, 0.5557], ["Ga", 0.2715, 0.2865, 0.6713], ["Ga", 0.0582, 0.2083, 0.4024], ["Ga", 0.6434, 0.7397, 0.3761], ["O", 0.1084, 0.2893, 0.6665], ["O", 0.811, 0.4539, 0.698], ["O", 0.7431, 0.0502, 0.7879], ["O", 0.3712, 0.8586, 0.3403], ["O", 0.0928, 0.1961, 0.4691], ["O", 0.2336, 0.8021, 0.7762], ["Ga", 0.4318, 0.282, 0.2805], ["O", 0.3008, 0.1487, 0.8], ["Ga", 0.7246, 0.0453, 0.4377], ["Ga", 0.9217, 0.0684, 0.796], ["Ga", 0.6223, 0.1491, 0.2518], ["O", 0.6658, 0.1201, 0.3217], ["Ga", 0.9204, 0.5028, 0.3351], ["Ga", 0.8522, 0.4419, 0.6305], ["O", 0.773, 0.962, 0.4909], ["Ga", 0.2281, 0.3453, 0.503], ["Ga", 0.4336, 0.5378, 0.5842], ["Ga", 0.3005, 0.0134, 0.6401], ["Ga", 0.6346, 0.1534, 0.8294], ["Ga", 0.3013, 0.5276, 0.4173], ["Ga", 0.4164, 0.5829, 0.6902], ["O", 0.7789, 0.7639, 0.4183], ["H", 0.1525, 0.0448, 0.234], ["H", 0.8473, 0.2891, 0.2332], ["H", 0.8156, 0.7934, 0.2121], ["H", 0.2956, 0.2723, 0.2121], ["H", 0.3391, 0.3244, 0.8954], ["H", 0.8559, 0.625, 0.8836], ["H", 0.8781, 0.931, 0.8747], ["H", 0.395, 0.9607, 0.8694]]}, "structure_after_r2scan": {"lattice_angstrom": [[11.46, 0.0, 0.0], [-5.73, 9.924, 0.0], [0.0, 0.0, 25.983]], "sites_fractional": [["Mo", 0.1529, 0.7153, 0.0561], ["Se", 0.8189, 0.3813, 0.9926], ["Se", 0.8194, 0.384, 0.12], ["Mo", 0.3188, 0.0481, 0.0569], ["Se", 0.9862, 0.7159, 0.9922], ["Se", 0.9873, 0.7147, 0.1202], ["Mo", 0.1515, 0.2146, 0.0568], ["Se", 0.8187, 0.8817, 0.9932], ["Se", 0.8187, 0.882, 0.1204], ["Mo", 0.3193, 0.5497, 0.0569], ["Se", 0.9854, 0.2151, 0.9926], ["Se", 0.9856, 0.2158, 0.1212], ["Mo", 0.4859, 0.8818, 0.0567], ["Se", 0.1525, 0.5481, 0.9925], ["Se", 0.1522, 0.5491, 0.1206], ["Mo", 0.4859, 0.3816, 0.0568], ["Se", 0.1515, 0.0475, 0.993], ["Se", 0.1523, 0.0481, 0.1205], ["Mo", 0.6511, 0.7141, 0.0568], ["Se", 0.319, 0.3827, 0.9936], ["Se", 0.3189, 0.3822, 0.1206], ["Mo", 0.8194, 0.0497, 0.0571], ["Se", 0.4856, 0.7154, 0.9925], ["Se", 0.4857, 0.7156, 0.1211], ["Mo", 0.6526, 0.2152, 0.0569], ["Se", 0.32, 0.8824, 0.9925], ["Se", 0.3186, 0.881, 0.1206], ["Mo", 0.8192, 0.5493, 0.0559], ["Se", 0.4849, 0.2143, 0.9929], ["Se", 0.486, 0.2149, 0.1211], ["Mo", 0.9861, 0.8814, 0.0569], ["Se", 0.6513, 0.5483, 0.9925], ["Se", 0.6526, 0.5478, 0.1204], ["Mo", 0.9857, 0.3818, 0.0567], ["Se", 0.6532, 0.0491, 0.9931], ["Se", 0.6516, 0.0479, 0.1205], ["O", 0.2438, 0.4261, 0.5694], ["Ga", 0.2303, 0.0571, 0.3686], ["Ga", 0.5777, 0.5603, 0.4937], ["O", 0.4568, 0.616, 0.3754], ["O", 0.6407, 0.8911, 0.3917], ["Ga", 0.1862, 0.8323, 0.5389], ["O", 0.8096, 0.4651, 0.4938], ["O", 0.5277, 0.4495, 0.5538], ["O", 0.1561, 0.8749, 0.3833], ["O", 0.9257, 0.9557, 0.7504], ["O", 0.5428, 0.2215, 0.5096], ["O", 0.2815, 0.6285, 0.684], ["Ga", 0.1821, 0.6403, 0.6262], ["Ga", 0.8507, 0.1738, 0.3229], ["Ga", 0.6716, 0.5232, 0.7224], ["Ga", 0.6276, 0.239, 0.3502], ["O", 0.2989, 0.2024, 0.2335], ["O", 0.8187, 0.5341, 0.8913], ["Ga", 0.8808, 0.3831, 0.7481], ["Ga", 0.3846, 0.1674, 0.8631], ["O", 0.5948, 0.7417, 0.8402], ["O", 0.2154, 0.1266, 0.6384], ["Ga", 0.4664, 0.8555, 0.3996], ["O", 0.0317, 0.4623, 0.6151], ["O", 0.5553, 0.6175, 0.7346], ["Ga", 0.7791, 0.4968, 0.4257], ["O", 0.9244, 0.6279, 0.392], ["Ga", 0.7065, 0.4311, 0.8417], ["Ga", 0.1917, 0.7599, 0.3479], ["O", 0.9413, 0.8939, 0.6421], ["O", 0.112, 0.581, 0.3469], ["O", 0.4063, 0.4401, 0.8352], ["O", 0.11, 0.1169, 0.3529], ["O", 0.5981, 0.0155, 0.8734], ["O", 0.5338, 0.4664, 0.254], ["O", 0.8796, 0.1494, 0.393], ["O", 0.9003, 0.2418, 0.723], ["Ga", 0.5229, 0.1909, 0.7193], ["O", 0.6813, 0.5364, 0.795], ["O", 0.8821, 0.5991, 0.6021], ["Ga", 0.9608, 0.8044, 0.3923], ["Ga", 0.5663, 0.872, 0.6294], ["O", 0.3457, 0.0496, 0.7075], ["O", 0.7735, 0.329, 0.8057], ["O", 0.4752, 0.6388, 0.5228], ["Ga", 0.9668, 0.744, 0.6492], ["Ga", 0.726, 0.2932, 0.5182], ["Ga", 0.0938, 0.3302, 0.7369], ["O", 0.1703, 0.3831, 0.379], ["Ga", 0.7119, 0.5848, 0.269], ["O", 0.79, 0.1873, 0.4938], ["Ga", 0.5434, 0.5868, 0.8068], ["O", 0.1983, 0.4819, 0.4782], ["Ga", 0.9961, 0.7812, 0.2666], ["O", 0.6503, 0.1578, 0.6853], ["Ga", 0.7372, 0.0797, 0.7192], ["Ga", 0.2703, 0.2871, 0.8066], ["O", 0.6446, 0.6663, 0.3134], ["O", 0.3488, 0.0929, 0.3157], ["O", 0.0368, 0.7241, 0.5039], ["O", 0.4497, 0.939, 0.6317], ["O", 0.5415, 0.0109, 0.4411], ["O", 0.2605, 0.2147, 0.8847], ["O", 0.3449, 0.7146, 0.4403], ["Ga", 0.4522, 0.527, 0.3091], ["O", 0.5701, 0.2628, 0.865], ["O", 0.2964, 0.5043, 0.2803], ["Ga", 0.6629, 0.9158, 0.8454], ["O", 0.8841, 0.0719, 0.281], ["O", 0.1687, 0.8038, 0.2783], ["Ga", 0.5971, 0.1209, 0.6158], ["O", 0.3333, 0.9861, 0.8586], ["O", 0.255, 0.7121, 0.5612], ["Ga", 0.0549, 0.04, 0.6004], ["O", 0.7851, 0.3785, 0.3773], ["O", 0.7434, 0.2957, 0.59], ["O", 0.6001, 0.2819, 0.2839], ["O", 0.7595, 0.6899, 0.5175], ["O", 0.5362, 0.3511, 0.709], ["O", 0.6166, 0.4894, 0.435], ["Ga", 0.8756, 0.6247, 0.5323], ["O", 0.8359, 0.7228, 0.2242], ["O", 0.0199, 0.9619, 0.5369], ["O", 0.4208, 0.3612, 0.3424], ["Ga", 0.8667, 0.8616, 0.4847], ["O", 0.5074, 0.6927, 0.6279], ["O", 0.6999, 0.9226, 0.6838], ["O", 0.0709, 0.4836, 0.7539], ["Ga", 0.323, 0.9859, 0.779], ["O", 0.9796, 0.1592, 0.5814], ["O", 0.8747, 0.5844, 0.2849], ["O", 0.2735, 0.2113, 0.5329], ["Ga", 0.9943, 0.0154, 0.2992], ["Ga", 0.3488, 0.9498, 0.2816], ["O", 0.9386, 0.8423, 0.3241], ["O", 0.7785, 0.2179, 0.2142], ["Ga", 0.8207, 0.8567, 0.6985], ["O", 0.8538, 0.993, 0.8635], ["Ga", 0.4473, 0.3374, 0.4107], ["O", 0.28, 0.3651, 0.7395], ["Ga", 0.3155, 0.6457, 0.5079], ["Ga", 0.1604, 0.0614, 0.4862], ["O", 0.0883, 0.6882, 0.6743], ["O", 0.4701, 0.0053, 0.2319], ["Ga", 0.4411, 0.0938, 0.4587], ["O", 0.0789, 0.2309, 0.7985], ["Ga", 0.8227, 0.0868, 0.5428], ["Ga", 0.1465, 0.4497, 0.3163], ["O", 0.1625, 0.8767, 0.6055], ["O", 0.4593, 0.1658, 0.6095], ["O", 0.0175, 0.9418, 0.4413], ["Ga", 0.1745, 0.6645, 0.7332], ["Ga", 0.0841, 0.3345, 0.6064], ["O", 0.8068, 0.6859, 0.6941], ["O", 0.3813, 0.4232, 0.4555], ["O", 0.0659, 0.9698, 0.2431], ["O", 0.6772, 0.0219, 0.5869], ["O", 0.9584, 0.3578, 0.3054], ["O", 0.2864, 0.9829, 0.4996], ["O", 0.5315, 0.2289, 0.406], ["O", 0.519, 0.0907, 0.7765], ["O", 0.301, 0.147, 0.4304], ["O", 0.4033, 0.4454, 0.6482], ["Ga", 0.4424, 0.2616, 0.5559], ["Ga", 0.2785, 0.2832, 0.6764], ["Ga", 0.0621, 0.2069, 0.4027], ["Ga", 0.6492, 0.7376, 0.3767], ["O", 0.1152, 0.2879, 0.6688], ["O", 0.8182, 0.4525, 0.699], ["O", 0.747, 0.0469, 0.7887], ["O", 0.3766, 0.8576, 0.3409], ["O", 0.0959, 0.1942, 0.4697], ["O", 0.2377, 0.8038, 0.7748], ["Ga", 0.436, 0.2803, 0.28], ["O", 0.3112, 0.1473, 0.7962], ["Ga", 0.7309, 0.0443, 0.4381], ["Ga", 0.9245, 0.0659, 0.7984], ["Ga", 0.6269, 0.1469, 0.2507], ["O", 0.6696, 0.1178, 0.3215], ["Ga", 0.925, 0.502, 0.3354], ["Ga", 0.8594, 0.4398, 0.6317], ["O", 0.7809, 0.9615, 0.4912], ["Ga", 0.2317, 0.3429, 0.5034], ["Ga", 0.4373, 0.5338, 0.585], ["Ga", 0.3083, 0.0132, 0.6396], ["Ga", 0.6373, 0.1553, 0.8311], ["Ga", 0.3067, 0.5255, 0.4178], ["Ga", 0.4234, 0.5872, 0.6894], ["O", 0.7843, 0.7616, 0.4192], ["H", 0.1566, 0.0441, 0.2333], ["H", 0.8508, 0.2967, 0.2306], ["H", 0.82, 0.7915, 0.2097], ["H", 0.3015, 0.2685, 0.2097], ["H", 0.3003, 0.2982, 0.9042], ["H", 0.8578, 0.628, 0.8828], ["H", 0.8831, 0.9416, 0.8836], ["H", 0.397, 0.9604, 0.8718]]}, "definitions": "The barrier for holes is the channel's valence edge less the insulator's, and that for electrons is the insulator's conduction edge less the channel's. By our own rule, the glass's valence edge passes over one filled level for every 20 anions, which in oxides usually puts it 0.2 to 0.7 eV under the highest, and with nitrogen can put it further. Its conduction edge passes over up to as many empty levels that are spread over fewer than ten atoms.", "run_times": ["r²SCAN and HSE06 on the channel in our DFT code, 2 runs (3 to 12 atoms): 10 to 58 s each on 16 vCPUs (AMD EPYC).", "melt, quench and vibrations of the glass with PET-MAD, 6 runs (125 atoms): 2,142 to 2,286 s each on 4 vCPUs (AMD EPYC).", "r²SCAN relaxation of the glass in our DFT code, 6 runs (125 atoms): 135 to 645 s each on 16 vCPUs (AMD EPYC, Intel Xeon).", "levels of the glass in our DFT code, once with HSE06 and twice with dielectric-dependent PBE0, 6 runs (125 atoms): 434 to 827 s each on 16 vCPUs (AMD EPYC).", "melt and quench of the film with PET-MAD, 16 runs (157 atoms): 2,646 to 3,785 s each on 4 vCPUs (AMD EPYC).", "relaxation of the sheet on the film with PET-MAD and D3, 16 runs (193 atoms): 427 to 853 s each on 4 vCPUs (AMD EPYC, Intel Xeon).", "r²SCAN+rVV10 relaxation of the stack in our DFT code, 15 runs (193 atoms): 81 to 171 s each on 16 vCPUs (AMD EPYC, Intel Xeon).", "r²SCAN+rVV10 relaxation of the stack in our DFT code, with no result as it stopped with an error, 2 runs: 254 to 719 s each on 16 vCPUs (AMD EPYC, Intel Xeon)."]}